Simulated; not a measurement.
{"formula": "GdAg2", "space_group": "I4/mmm", "property": "magnetic ground state among collinear orders", "method": {"name": "r²SCAN", "program": "dft", "known_error": "On compounds whose moments are Gd's in our tests, it told rightly whether a magnet has a net moment or is an antiferromagnet in 74 of 88, and gave a net moment to 14 of the 68 antiferromagnets. Its competing phases and elements may have used one too. Put on one zero, their energies agreed within 0.13 meV per atom in nine of ten, but about one magnetic run in fifty ended in another state."}, "notes": ["The moments are spins alone, and a site's is that within a sphere whose radius is about 0.4 of its atom's shortest bond.", "r²SCAN can choose the wrong magnetic order in a metal."], "caution": "Some of these results are doubtful; see the notes after them.", "values": {"magnetic_order": "antiferromagnetic", "kind_of_order_is_decided_in_this_method": true, "net_moment_μB_per_formula_unit": 0.0, "site_moments_μB": {"Gd": [7.14, -7.14]}, "list_of_orders": [{"order": "the ground state's order (spins opposed in all of the Gd–Gd pairs at 3.74 Å and half at 5.37 Å)", "energy_meV_per_magnetic_atom": -15.1}, {"order": "spins opposed in half of the Gd–Gd pairs at 3.74 Å and half at 5.37 Å", "energy_meV_per_magnetic_atom": -8.5}, {"order": "spins opposed in none of the Gd–Gd pairs at 3.74 Å and all at 5.37 Å", "energy_meV_per_magnetic_atom": -3.1}, {"order": "parallel spins", "energy_meV_per_magnetic_atom": 0}]}, "structure": {"cell": {"a": 3.747, "c": 9.299}, "sites": [["Gd", "2a", 0, 0, 0], ["Ag", "4e", 0, 0, 0.328]], "relaxed_in": "r²SCAN", "starting_structure": "a measured one from the Crystallography Open Database"}, "measured": ["The measured magnetic order is antiferromagnetic, modulated, with k = (0.362, 0, 1), by neutron diffraction, at low temperature (Gignoux et al., Journal of Magnetism and Magnetic Materials, 1991).", "A real order can be non-collinear, or repeat over a longer distance than any of the few arrangements that are calculated."], "ground_state": {"method": "r²SCAN", "program": "dft", "energy_above_hull_meV_per_atom": 0}, "notes_on_the_results": {"notes": ["By their coarse meshes of k-points, the list's energies can be several meV off.", "Spins are opposed in all of the Gd–Gd pairs at 3.75 Å and in none at 5.30 Å. The spins form alternating (110) layers, 2.6 Å apart.", "This is the lowest state found from four collinear starts. The list's distances and energies, per Gd, are from rougher runs with fewer k-points, on the structure relaxed from parallel spins. With the two compared states relaxed and with the full k-points, this state lies 14.4 meV per Gd below parallel spins."]}}